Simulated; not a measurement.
{"molecule": "SH(OiPr)", "what": "The cross section and rate for the ionisation of hydrido(isopropoxo)sulfur by electrons, with its polarisability, in the gas", "formula": "C3H8OS", "ligands": {"OiPr": "isopropoxo"}, "about": "Each species is calculated as one molecule in vacuum, in its lowest form found. Molecules are chosen to fill series, and some have never been made.", "series": ["The ions of MH(OiPr), in the gas", "The ions of S(OiPr)X, in the gas", "The ions of SHX, in the gas", "The ions of SH₂₋ₙ(OiPr)ₙ, in the gas"], "method": {"structure": "The lowest form found of the neutral, a singlet, from starts that the learned potential OrbMol-v2 proposed. It was relaxed in ωB97X-D3(BJ), in PySCF.", "cross_section": "The binary-encounter-Bethe (BEB) model of Kim and Rudd (Phys. Rev. A 50, 3954), a formula with no fitted constant, on the binding and kinetic energies of Hartree–Fock orbitals from PySCF 2.15.1. Those are in def2-TZVP. The level with the largest share (95%) of the orbital that ωB97X-D3(BJ)'s ion lacks is moved to ωB97M-V's vertical ionisation energy, as is any that lies above that, and the others keep Hartree–Fock's energies, which are often too deep. The rates depend strongly on those levels, so they're rougher than the peak. It's the total over all the ions that a collision gives, but leaves out excitation followed by autoionisation. Orbitals of like energies are listed together. Atoms beyond Ne have that basis uncontracted, and SBKJC core potentials, after Huo and Kim (Chem. Phys. Lett. 319, 576). Ionisation from those cores is left out.", "on_G₀W₀'s_levels": "The same sum, on ωB97X-D3(BJ)'s orbitals in that basis, with their binding energies from PySCF's G₀W₀ (density-fitted, by analytic continuation), and with no level moved. Each estimates a band of the photoelectron spectrum, without spin–orbit coupling, though beyond about 20 eV a real band often breaks up into satellites. Levels that DFT puts deeper than 40 eV only keep DFT's energies, and are marked so. A level's make-up is Löwdin's, in the free atoms' orbitals.", "dipole_and_polarisability": "ωB97M-V without its VV10 term, in PySCF, with all electrons in x2c-TZVPPall and diffuse functions. The polarisability is the electronic part alone, from the dipole in small static fields."}, "checks_against_measurements": ["On 13 measured peak cross sections of main-group molecules (etchants, CO2 and halides of Si, Ga, Ge and Sn), BEB on Hartree–Fock's levels is off by a mean of 1.54 Å² (20.6%), and it misses the limits that were set beforehand (20% in values, 50% in their differences, and 85% of those with the right sign). Its mean signed error is -9.8%, and its largest is 3.71 Å². Its differences between related molecules are 38% off, and 10 of the 11 that are clearly not zero have the right sign. On those 13, BEB on G₀W₀'s levels is off by 22.7%, and misses the limits too. On 7 more (alcohols, oxides of nitrogen and C2H2), which are too few to judge, the two are off by 12.5% and 20.6%, or 16.1% and 19.5% with a rough value for SiMe4.", "The rates, and the cross sections away from the peak, aren't checked.", "On 240 measured photoelectron bands up to 20 eV, of 50 small closed-shell molecules with no metal (matched in order), G₀W₀ is off by a mean of 0.24 eV (1.6%) and at most 1.0 eV, which passes the limit of 3% that was set beforehand. On 58 measured first bands of closed shells, many with heavy atoms, G₀W₀ is off by a mean of 0.15 eV (1.3%) and at most 0.5 eV, which passes the limit of 3% that was set beforehand. Radicals' aren't checked.", "On 16 measured polarisabilities (of hydrides, halides, three metallocenes and OsO4), ωB97M-V is off by a mean of 0.31 Å³ (3.6%), which passes the limit of 6% that was set beforehand, as do its trends. It had no case like this one, so this counts as unchecked."], "vertical_ionisation_energy_eV": {"ωB97M-V": 9.32, "PBE0-D3(BJ)": 9.18, "r²SCAN-D4": 9.1, "B2GP-PLYP-D3(BJ)": 9.23, "CCSD(T)": 9.35}, "Hartree–Fock_orbitals_[binding_eV,kinetic_eV,electrons]": [[9.8, 25.6, 2, "moved to the ionisation energy"], [11.8, 45.9, 2], [13.0, 39.4, 2], [13.5, 28.6, 2], [14.3, 33.7, 2], [14.7, 33.7, 2], [14.9, 27.8, 2], [15.9, 34.4, 2], [17.0, 36.0, 4], [18.6, 33.2, 2], [21.7, 38.1, 2], [25.2, 28.9, 2], [25.9, 32.6, 2], [28.9, 36.2, 2], [37.7, 64.6, 2], [306.0, 435.9, 6], [560.2, 794.5, 2]], "BEB_cross_section_Å²": {"10 eV": 0.121, "12 eV": 0.498, "15 eV": 1.47, "20 eV": 4.15, "30 eV": 8.33, "50 eV": 12.0, "70 eV": 12.9, "100 eV": 12.6, "200 eV": 10.1, "500 eV": 5.94, "1000 eV": 3.6}, "its_peak": {"eV": 77, "Å²": 12.9}, "BEB_rate_coefficient_for_Maxwellian_electrons_m³_per_s": {"kT = 2 eV": {"value": 2.8e-16, "with_the_methods'_highest_and_lowest_ionisation_energies": [2.8e-16, 3.2e-16]}, "kT = 3 eV": {"value": 2.3e-15, "with_the_methods'_highest_and_lowest_ionisation_energies": [2.2e-15, 2.4e-15]}, "kT = 5 eV": {"value": 1.5e-14, "with_the_methods'_highest_and_lowest_ionisation_energies": [1.5e-14, 1.6e-14]}, "kT = 10 eV": {"value": 8.3e-14, "with_the_methods'_highest_and_lowest_ionisation_energies": [8.3e-14, 8.5e-14]}}, "on_G₀W₀'s_levels": {"G₀W₀_levels_[binding_eV,kinetic_eV,electrons,make-up]": [[9.4, 27.6, 2, "85% S 3p"], [10.7, 52.2, 2, "57% O 2p"], [12.2, 40.8, 2, "47% C 2p, 23% H 1s"], [12.8, 30.1, 2, "45% C 2p, 28% H 1s"], [13.4, 33.9, 2, "40% C 2p, 30% H 1s"], [13.9, 35.0, 2, "47% C 2p, 29% H 1s"], [14.2, 28.3, 2, "58% C 2p, 35% H 1s"], [14.7, 33.3, 2, "24% O 2p, 24% S 3p"], [15.4, 35.5, 2, "46% C 2p, 26% O 2p"], [15.9, 32.2, 2, "59% C 2p"], [17.3, 32.9, 2, "33% C 2p, 26% O 2p"], [19.6, 38.9, 2, "28% H 1s, 24% C 2s"], [22.3, 33.1, 2, "33% C 2s, 28% H 1s"], [22.8, 31.9, 2, "25% C 2s, 24% S 3s"], [25.3, 36.0, 2, "50% C 2s"], [32.0, 63.6, 2, "61% O 2s"], [280.0, 435.5, 6, "99% C 1s", "DFT's"], [523.7, 793.8, 2, "100% O 1s", "DFT's"]], "BEB_cross_section_Å²": {"10 eV": 0.0958, "12 eV": 0.549, "15 eV": 1.85, "20 eV": 4.98, "30 eV": 9.65, "50 eV": 13.5, "70 eV": 14.3, "100 eV": 14.0, "200 eV": 11.1, "500 eV": 6.48, "1000 eV": 3.92}, "its_peak": {"eV": 74, "Å²": 14.4}, "BEB_rate_coefficient_for_Maxwellian_electrons_m³_per_s": {"kT = 2 eV": 3.3e-16, "kT = 3 eV": 2.7e-15, "kT = 5 eV": 1.8e-14, "kT = 10 eV": 9.6e-14}, "agreement": "Its first level, at 9.42 eV, is 1% above ωB97M-V's vertical ionisation energy. Its peak is 11% above that on Hartree–Fock's levels, and its rate at kT = 3 eV is 18% above theirs."}, "in_ωB97M-V": {"dipole_moment_D": 1.82, "mean_polarisability_Å³": 9.83}, "atoms_in_ωB97X-D3(BJ)_Å": "S 0.000 0.000 0.000; H 0.345 1.237 0.416; C -2.750 0.522 -2.684; C -1.356 0.736 -2.119; C -0.877 2.175 -2.246; O -1.433 0.345 -0.726; H -3.063 -0.525 -2.557; H -2.767 0.768 -3.757; H -3.477 1.168 -2.167; H -0.637 0.061 -2.617; H 0.132 2.296 -1.824; H -1.566 2.855 -1.720; H -0.835 2.471 -3.305", "run_times": ["ωB97X-D3(BJ) relaxations of a neutral species, with its vibrations, and its single points in four functionals and with spin–orbit coupling, and its ions at that structure, its Hartree–Fock orbitals and its dipole in small fields, in PySCF (13 atoms): 433 s on 4 vCPUs (AMD EPYC).", "ωB97X-D3(BJ) single points of a neutral and its cation, with the neutral's Hartree–Fock orbitals and G0W0 levels, in PySCF (13 atoms): 61 s on 4 vCPUs (Intel Xeon)."]}